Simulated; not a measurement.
{"formula": "Ba2TbNbO6", "space_group": "I4/m", "property": "the electronic and static permittivities, Born charges and optical vibrations at Γ", "method": {"name": "the dielectric response, starting from the crystal as relaxed in PBE0", "program": "our DFT code", "run_in": "PBE0", "as_run": ["Our DFT code calculated the response to a field and the vibrations at Γ by perturbation theory in PBE0, for the relaxed crystal. The force constants come from a coarser k-mesh than usual, and are corrected by the change that r²SCAN shows between the two."], "by_quantity": ["birefringence: PBE0, of the electrons alone, at long wavelengths; in size", "refractive index: PBE0, of the electrons alone, at long wavelengths"], "in_general": "Perturbation theory gives the electronic permittivity and, except in most magnets, the Born charges. Where it can't take the ground state's functional, another stands in. Harmonic vibrations give the ions' part. Against measurements, r²SCAN's electronic permittivity was typically 5% off (HSE06's 2%), at worst 31% high or 66% low, and the top frequency 3%. Across 120 crystals, r²SCAN's static permittivity was typically 4% off below 20, and 21% above. Our DFT code gives the electrons' response and force constants. A repeat uses VASP. Our own scripts take slopes where runs give only forces or Berry phases, impose symmetry and sum rules, find the modes, and apply Gonze and Lee's formulas.", "caveats": ["Our PAW files hold the 4f electrons of Tb in the core, as those of a trivalent ion, so its 4f moments and levels are left out unless a method treats that shell by name."]}, "notes": ["Our DFT code calculated the response to a field and the vibrations at Γ by perturbation theory in PBE0, for the relaxed crystal. The force constants come from a coarser k-mesh than usual, and are corrected by the change that r²SCAN shows between the two."], "caution": "Some of these results are doubtful; see the notes after them.", "values": {"electronic_permittivity": 4.2, "static_permittivity": 45.2, "refractive_index": 2.05, "birefringence": 0.013, "lowest_optical_vibration_at_Γ_in_cm⁻¹": 17, "highest_vibration_at_Γ_without_the_longitudinal_shift_in_cm⁻¹": 811, "highest_vibration_at_Γ_with_the_longitudinal_shift_in_cm⁻¹": 811}, "structure": {"cell": {"a": 5.961, "c": 8.497}, "sites": [["Ba", "4d", 0, 0.5, 0.25], ["Tb", "2a", 0, 0, 0], ["Nb", "2b", 0, 0, 0.5], ["O", "4e", 0, 0, 0.2657], ["O", "8h", 0.2345, 0.2979, 0]], "relaxed_in": "PBE0", "starting_structure": "a measured one from the Crystallography Open Database"}, "notes_on_the_results": {"notes": ["Electronic permittivity ε∞, with the ions held: 4.19 in the plane of a and b and 4.24 along c, with a mean of 4.20. Well below the gap and above the vibrations, the mean gives a refractive index of 2.050, and the birefringence is 0.013, with the higher index for a field along c.", "Born charges in e, as means over directions: Ba +2.71, Tb +4.75, Nb +6.83, O1 −2.83 (principal values −4.66, −1.91 and −1.91), O2 −2.84 (principal values −4.62, −1.97 and −1.92).", "Static permittivity, with the ions free and the cell held: 47.4 in the plane of a and b and 41.0 along c, with a mean of 45.2. Of the 41.0 that the ions add to the mean, 14.9 comes from the vibration at 97 cm⁻¹ (kinetic energy 51% Ba and 33% O), 9.73 from that at 162 cm⁻¹ (53% Tb and 42% O) and 5.87 from that at 169 cm⁻¹ (52% Tb and 46% O). The polar vibrations' mean frequency, weighted by what each adds and taken over inverse squares, is 126 cm⁻¹.", "Optical vibrations at Γ, without the longitudinal shift, run from 17 to 811 cm⁻¹, and number 27. The lowest one's kinetic energy is 96% O, and the highest one's 100% O. With the field that a long polar wave brings, the polar vibrations reach 698 cm⁻¹ at most, so the highest frequency is still the 811 of one that isn't polar.", "The lowest frequency is too near zero to tell whether the crystal would distort, since for such a vibration a real one under 20 cm⁻¹ can't be told from an imaginary one."], "on_the_method": {"caveats": ["The lowest frequency is too near zero to tell whether the crystal would distort, since for such a vibration a real one under 20 cm⁻¹ can't be told from an imaginary one."]}}, "run_times": {"this_calculation": ["Our DFT code, PBE0 DFPT Γ-point phonons with their ground state (10 atoms, 3×3×3 k-mesh): 3.3 min on 16 vCPUs (AMD EPYC).", "Our DFT code, r²SCAN DFPT Γ-point phonons with their ground state (10 atoms, 3×3×3 k-mesh): 88 s on 4 vCPUs (AMD EPYC).", "Our DFT code, r²SCAN DFPT Γ-point phonons with their ground state (10 atoms, 4×4×4 k-mesh): 47 s on 16 vCPUs (AMD EPYC).", "Our DFT code, PBE0 single point (10 atoms, 16 k-points): 10 s on 16 vCPUs (AMD EPYC).", "Our DFT code, PBE0 DFPT permittivity and Born charges with their ground state, 2 runs (10 atoms): 53 s (16 k-points) and 3.7 min (4×4×4 k-mesh) on 16 vCPUs.", "Together these used 2.4 vCPU-hours."]}}